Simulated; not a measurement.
{"reaction": "Si(OMe)3(SH) → Si(OMe)3 + SH", "what": "Loss of SH from trimethoxy(sulfanyl)silane as a radical, in the gas", "ligands": {"OMe": "methoxo", "SH": "sulfanyl"}, "about": "Each species is calculated as one uncharged molecule in vacuum, in its lowest form found, whatever its form in a real solid, liquid or vapour. Molecules are chosen to fill series, and some have never been made.", "series": ["Loss of SH from M(OMe)3(SH) as a radical, in the gas", "Loss of X from Si(OMe)3X as a radical, in the gas", "Loss of SH from Si(SH)Z3 as a radical, in the gas"], "method": {"program": "The DFT code, in Gaussian basis sets, with all electrons and scalar relativity (X2C).", "structures": "Shapes, conformers and spins were searched with the learned potential OrbMol-v2. The lowest few of each spin were then relaxed in PBE0-D3(BJ), which also gave the harmonic vibrations. That used x2c-TZVPPall on C and H, and the energies' basis on other atoms.", "energies": "Single points on those structures, each with a search for lower electronic states, in x2c-TZVPPall (quadruple zeta from K on) with added diffuse functions, and with no counterpoise correction. Open shells are unrestricted, and so is a singlet where that lowers it. Each species has the spin that is lowest in ωB97M-V, which is the main method. ωB97M(2) is a double hybrid.", "CCSD(T)": "On restricted Hartree–Fock orbitals, in x2c-TZVPPall, plus MP2's change on going to x2c-QZVPPall with added diffuse functions. Hf to Hg instead have cc-pwCVTZ-PP and cc-pwCVQZ-PP, with core potentials. The valence is correlated, with any shells just under it, and the rest is frozen. It isn't extrapolated to a complete basis.", "thermal_terms": "An ideal gas at 1 bar, of rigid rotors with PBE0-D3(BJ)'s unscaled harmonic vibrations. The entropy of modes under about 100 cm⁻¹ is damped by Grimme's formula. Only one conformer counts, so entropies and free energies of floppy molecules are rough. All the methods share these terms, and the spin–orbit shift.", "charges_and_bond_orders": "Intrinsic charges and spin populations come from the DFT code's own form of intrinsic atomic orbitals, and bond orders are Wiberg–Mayer indices in similar orbitals.", "spin_orbit_coupling": "Only degenerate radicals' first-order lowering is counted, from their PBE0 orbitals, or for a free atom from the DFT code's built-in PBE atom."}, "check_against_measurements": "This reaction counts as unchecked, as the check had too few cases like it. On 36 measured main-group bond enthalpies (nearly all to H, halogens or alkyls, and none of them to Ga or In), ωB97M-V is off by a mean of 10 kJ/mol (3.1%), and passes the marks that were set beforehand.", "check_of_the_search": "Of 139 random reactions that were searched again, with 2.5 times the effort and other random starts, 0 of 263 species and 2 of 32 saddles came out over 4 kJ/mol lower. The largest fall in a barrier was 41 kJ/mol (13%). The reaction enthalpies moved by a mean of 0.1 kJ/mol (0.04%). That leaves out 1 whose repeat hadn't ended.", "products_less_reactants": {"enthalpy_at_298_K_kJ_per_mol": {"ωB97M-V": 415.3, "PBE0-D3(BJ)": 397.2, "r²SCAN-D4": 388.8, "ωB97M(2)": 410.5, "CCSD(T)": 405.2}, "agreement": "The 5 values agree on its sign. They span 26 kJ/mol, or 6% of ωB97M-V's.", "its_parts_kJ_per_mol": {"ωB97M-V electronic energy": 425.7, "spin–orbit shift": -2.3, "PBE0-D3(BJ) zero-point energy": -12.5, "heating to 298 K": 4.3}, "PBE0-D3(BJ)_entropy_at_298_K_J_per_mol_K": 155, "ωB97M-V_Gibbs_energy_at_1_bar_kJ_per_mol": {"298 K": 369, "500 K": 338, "700 K": 307}, "D3(BJ)_dispersion's_part_of_PBE0's_value_kJ_per_mol": 11.4}, "the_broken_bond_in_PBE0-D3(BJ)": {"ligand": "SH", "distances_Å": {"Si–S": 2.126}, "bond_order": 0.92, "relaxed_force_constant_N_per_m": 246, "ligand's_intrinsic_charge_e": -0.25, "ligand's_Bader_charge_e": -0.71, "electronic_energy_to_part_the_unrelaxed_fragments_kJ_per_mol": 411, "their_relaxation_afterwards_kJ_per_mol": {"the rest": -5, "the ligand": 0}}, "ceilings_on_the_rate": {"method": "A rough ceiling, as no path was searched: the equilibrium constant, times the rate at which the two products would rejoin if every collision of hard spheres 5 Å across did so, and at most kT/h. A barrier to rejoining, a change of spin or the need to line up makes the real rate lower, perhaps by powers of ten. It's the forward rate alone, in the high-pressure limit, so a small molecule at a reactor's pressure can be far slower, and a surface far faster. The rates aren't checked against measurements, and an error of 10 kJ/mol changes one 8-fold at 300 °C. The methods share their entropies, whose error can be tenfold too, and isn't in the spread.", "200 °C": {"log10_of_the_rate_per_s": {"ωB97M-V": -27.9, "PBE0-D3(BJ)": -25.9, "r²SCAN-D4": -24.9, "ωB97M(2)": -27.3, "CCSD(T)": -26.8}, "spread_across_methods_in_powers_of_ten": 2.9, "in_ωB97M-V": {"set_by": "the products' parting", "ΔH_kJ_per_mol": 415, "log10_of_the_prefactor_of_exp(−ΔH/RT)_per_s": 17.9}}, "300 °C": {"log10_of_the_rate_per_s": {"ωB97M-V": -19.9, "PBE0-D3(BJ)": -18.3, "r²SCAN-D4": -17.5, "ωB97M(2)": -19.5, "CCSD(T)": -19.0}, "spread_across_methods_in_powers_of_ten": 2.4, "in_ωB97M-V": {"set_by": "the products' parting", "ΔH_kJ_per_mol": 414, "log10_of_the_prefactor_of_exp(−ΔH/RT)_per_s": 17.9}}, "400 °C": {"log10_of_the_rate_per_s": {"ωB97M-V": -14.3, "PBE0-D3(BJ)": -12.9, "r²SCAN-D4": -12.3, "ωB97M(2)": -14.0, "CCSD(T)": -13.6}, "spread_across_methods_in_powers_of_ten": 2.1, "in_ωB97M-V": {"set_by": "the products' parting", "ΔH_kJ_per_mol": 414, "log10_of_the_prefactor_of_exp(−ΔH/RT)_per_s": 17.8}}}, "species": [{"species": "Si(OMe)3(SH)", "name": "trimethoxy(sulfanyl)silane", "formula": "C3H10O3SSi", "spin": "singlet", "starts_relaxed": {"by the learned potential": 32, "by DFT, until clearly higher": 3}, "in_PBE0-D3(BJ)": {"bonds_to_the_centre": [{"ligand": "OMe", "count": 3, "distances_Å": {"Si–O": 1.629}, "bond_order": 0.76, "relaxed_force_constant_N_per_m": 482, "ligand's_intrinsic_charge_e": -0.45}, {"ligand": "SH", "count": 1, "distances_Å": {"Si–S": 2.126}, "bond_order": 0.92, "relaxed_force_constant_N_per_m": 246, "ligand's_intrinsic_charge_e": -0.25}], "angles_degrees": {"O–Si–O": [107, 114], "O–Si–S": [107, 108, 114]}, "centre's_charge_e": {"intrinsic": 1.6, "Bader": 3.16}, "dipole_moment_D": 1.14, "highest_filled_level_eV": -7.5, "orbital_gap_eV": 7.25, "zero_point_energy_kJ_per_mol": 364.3, "entropy_at_298_K_J_per_mol_K": 467, "strongest_harmonic_infrared_bands_[cm⁻¹,km/mol]": [[742, 149], [847, 96], [1144, 603], [1215, 280], [3031, 167]], "atoms_Å": "Si 0.000 0.000 0.000; C 2.130 1.330 0.979; O 1.234 0.240 1.035; H 1.602 2.281 1.091; H 2.678 1.346 0.033; H 2.842 1.224 1.796; C -0.136 -2.594 0.663; O -0.768 -1.344 0.490; H 0.349 -2.920 -0.262; H 0.611 -2.549 1.459; H -0.900 -3.323 0.934; C -2.028 1.428 1.011; O -1.094 1.199 -0.027; H -1.524 1.669 1.951; H -2.650 2.274 0.720; H -2.663 0.553 1.167; S 0.846 -0.142 -1.945; H -0.339 0.028 -2.553"}}, {"species": "Si(OMe)3", "name": "trimethoxosilicon", "formula": "C3H9O3Si", "spin": "doublet", "⟨S²⟩_in_ωB97M-V": 0.751, "starts_relaxed": {"by the learned potential": 32, "by DFT, until clearly higher": 2}, "in_PBE0-D3(BJ)": {"bonds_to_the_centre": [{"ligand": "OMe", "count": 3, "distances_Å": {"Si–O": 1.635}, "bond_order": 0.82, "relaxed_force_constant_N_per_m": 456, "ligand's_intrinsic_charge_e": -0.45}], "angles_degrees": {"O–Si–O": [108]}, "centre's_charge_e": {"intrinsic": 1.34, "Bader": 2.45}, "centre's_intrinsic_spin_population": 0.73, "dipole_moment_D": 0.55, "highest_filled_level_eV": -5.62, "orbital_gap_eV": 3.81, "zero_point_energy_kJ_per_mol": 335.6, "entropy_at_298_K_J_per_mol_K": 427, "strongest_harmonic_infrared_bands_[cm⁻¹,km/mol]": [[823, 181], [1141, 726], [1209, 246], [3029, 204], [3098, 80]], "atoms_Å": "Si 0.000 0.000 0.000; C 1.445 -1.307 1.879; O 1.193 -0.985 0.527; H 1.682 -0.411 2.458; H 2.299 -1.983 1.908; H 0.588 -1.808 2.337; C 0.248 -0.805 -2.572; O 0.193 0.224 -1.608; H 0.373 -0.341 -3.551; H 1.093 -1.473 -2.386; H -0.674 -1.394 -2.581; C -0.594 2.602 0.453; O 0.165 1.447 0.743; H -0.453 2.915 -0.584; H -1.661 2.433 0.629; H -0.255 3.400 1.113"}}, {"species": "SH", "name": "sulfanyl radical", "formula": "HS", "smiles": "[SH]", "spin": "doublet", "⟨S²⟩_in_ωB97M-V": 0.753}], "run_times": ["search over shapes, conformers and spins, with the learned potential OrbMol-v2, 3 runs (2 to 18 atoms): 11 to 58 s each on 4 vCPUs (AMD EPYC).", "PBE0-D3(BJ) relaxations and vibrations, in the DFT code, 2 runs (16 to 18 atoms): 60 to 157 s each on 8 vCPUs (AMD EPYC).", "single points in four functionals, with PBE0's charges and bond orders, in the DFT code, 2 runs (16 to 18 atoms): 38 to 115 s each on 8 vCPUs (AMD EPYC).", "PBE0-D3(BJ) relaxations and vibrations, in the DFT code (2 atoms): 5 s on 4 vCPUs (AMD EPYC).", "single points in four functionals, with PBE0's charges and bond orders, in the DFT code (2 atoms): 8 s on 4 vCPUs (AMD EPYC).", "CCSD(T) in a triple-zeta basis, and MP2 in a quadruple-zeta one, in the DFT code, 2 runs (16 to 18 atoms): 364 to 532 s each on 16 vCPUs (AMD EPYC).", "CCSD(T) in a triple-zeta basis, and MP2 in a quadruple-zeta one, in the DFT code (2 atoms): 4 s on 4 vCPUs (AMD EPYC).", "PBE0-D3(BJ) single points of the two unrelaxed fragments, in the DFT code (16 atoms): 9 s on 4 vCPUs (AMD EPYC)."]}